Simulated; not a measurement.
{"formula": "CsCrO3F", "space_group": "Cc", "property": "orbital make-up of the electronic states", "method": {"name": "r²SCAN, with Löwdin's projections of the states", "program": "our DFT code", "known_error": "In our tests on 61 crystals, our DFT code and VASP agreed within 0.05 eV on a centre and 1 point on a share nine times in ten, but another choice of orbitals often changes a share by 10 to 60% of itself, and typically moves a centre by 0.1 eV, or by 0.3 for an early metal's d and 0.7 for a metal's p."}, "notes": ["Our DFT code projects the states on free atoms' orbitals, made orthogonal by Löwdin's method, and our own script averages over energy, so counts and shares are approximate.", "A shell's centre is the mean energy of the middle 80% of its filled states, over all its element's atoms, and its marks are the means around their 10% and 90% points. Its count includes its share of the bonds, so a formally empty shell has one too.", "What a shell has below the lowest energy that is counted, as in the 2s bands of N, O and F, is left out, so its count can be short.", "Energies are from the valence-band top, and states are counted down to −12 eV, or −17 for Cs 5p. A shell may have gaps between its marks, so its centre is a mean and needn't be a level. Weight in a distant band can pull a mark far out, and the centre too.", "The shares of the highest filled and the lowest empty state are means over any states that are degenerate with them. Those within 0.3 eV can differ, since a flatter band nearby can outweigh that state.", "The rest of the states lies in shells that aren't named, such as most elements' outer s, or in no orbital, as between the atoms. Most metals' empty p shells aren't projected on, so their neighbours' counts and shares take in part of that weight.", "The empty d shell of Cs isn't projected on, so the other atoms' shares take in part of that weight.", "These states are calculated without spin–orbit coupling, which would split Cs 5p.", "The remaining notes are on the crystal's structure and ground state.", "In a chromate or an alkali metal's vanadate, the gap in r²SCAN can be too wide, as four were by 15 to 23% in our tests."], "caution": "The crystal's structure or ground state is in some doubt; see the notes after the results.", "values": {"filled_shells": {"Cs 5p": {"electrons_per_atom": 6.0, "centre_eV": -5.36, "lower_mark_eV": -5.7, "upper_mark_eV": -4.0}, "Cr 3d": {"electrons_per_atom": 3.9, "centre_eV": -3.47, "lower_mark_eV": -4.5, "upper_mark_eV": -2.3}, "O 2p": {"electrons_per_atom": 4.6, "centre_eV": -1.77, "lower_mark_eV": -3.7, "upper_mark_eV": -0.3}, "F 2p": {"electrons_per_atom": 5.5, "centre_eV": -3.6, "lower_mark_eV": -4.8, "upper_mark_eV": -2.0}}, "shares_within_0.3_eV_of_the_valence_band_top_percent": {"O 2p": 98, "the rest": 1}, "shares_within_0.3_eV_of_the_conduction_band_bottom_percent": {"Cr 3d": 53, "O 2p": 38, "F 2p": 3, "the rest": 6}, "shares_of_the_highest_filled_state_percent": {"O 2p": 99, "the rest": 1}, "shares_of_the_lowest_empty_state_percent": {"Cr 3d": 52, "O 2p": 36, "F 2p": 3, "the rest": 10}}, "structure": {"cell": {"a": 8.13, "b": 7.956, "c": 8.242, "beta": 118.37}, "sites": [["Cs", "4a", 0, 0.1398, 0], ["Cr", "4a", 0.0137, 0.3455, 0.5033], ["O", "4a", 0.0993, 0.2249, 0.4064], ["O", "4a", 0.1725, 0.4665, 0.6479], ["O", "4a", 0.4233, 0.2657, 0.1024], ["F", "4a", 0.3375, 0.0285, 0.8351]], "relaxed_in": "r²SCAN", "starting_structure": "a calculated one from the Materials Project"}, "ground_state": {"method": "r²SCAN", "program": "our DFT code", "energy_above_hull_meV_per_atom": 0, "magnetic_order": "none"}, "notes_on_the_results": {"notes": ["The highest energy at which Cs 5p holds most of the states is −5.23 eV, and the next band begins 0.60 eV above that.", "The remaining notes are on the crystal's structure and ground state.", "The crystal's relaxation moved far from the starting structure."]}, "run_times": {"this_property": ["Our DFT code, r²SCAN single point with density of states (12 atoms, 100 k-points, 968-point k-mesh for the density of states): 65 s on 16 vCPUs (Intel Xeon)."]}}